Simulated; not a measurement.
{"title": "Diffusion of Mg through PtAl₂, by Al vacancies", "series": ["Guests in PtAl₂, on the Al site", "Mg in intermetallic compounds, on a host atom's site"], "method": "Plane-wave PAW DFT in our DFT code, in a neutral periodic cell of the ideal crystal, of fixed size, at 0 K, with no zero-point energy or spin–orbit coupling. The learned potential PET-OMat-S 1.0 proposed starting structures, and gives none of the values. r²SCAN relaxed them with quicker settings: a 2×2×2 k-mesh, a smearing of 0.2 eV, coarser grids, larger cores for a host's late metals, and plane waves that fade out around 390 eV. r²SCAN's energies are single points at those structures, on a 6×6×6 mesh (interpolated from a coarser one) with that cutoff at 570 eV and a search for lower electronic and magnetic states, and are extrapolated from a smearing of 0.1 eV to none. PBEsol, RPBE and optB86b-vdW gave single points on the coarse mesh, with spin only where r²SCAN has moments and with those structures stretched to each one's own lattice, and take r²SCAN's correction for the mesh.", "search": "The potential found 5 forms and tried 26 paths between them. r²SCAN then made 6 relaxations, screened the saddles that could matter by single points, and made 2 climbing-image elastic bands, from bent starts. No saddle's vibrations were calculated. The search allows one vacancy, within 5.4 Å of the guest, and at most one host atom on a wrong site, so it leaves out clusters of vacancies. This is diffusion through the perfect lattice, while in a real film grain boundaries are often much faster.", "definitions": "The migration barrier is the highest saddle of the lowest path found on which the guest can travel without end, over the defect's lowest form. The pair has to travel as a whole, so the vacancy must also get round the guest, or leave it and come back. A binding energy is positive where the two attract. The activation energies are the highest saddle over the lone guest on its site, with and without the cost of making the vacancy, and hold at low temperature while few guests are paired. But where a vacancy costs less than the binding energy, most guests on these sites are paired in equilibrium, so the one with equilibrium vacancies counts from the pair, and equals the migration barrier. Clusters aren't allowed for. A guest that prefers another sort of site has to pay that difference too. A removed host atom goes to a reservoir at either of two limits. Each is where the host meets that pure element (face-centred cubic Pt; face-centred cubic Al) or, if that comes first, where the other element's vacancies cost nothing. Each method has its own limits, which are named as in r²SCAN. These are outer bounds, which ignore antisites, the host's other compounds and any that the guest would form. A relaxation volume is by how much the defect would swell a free crystal, and directions are on the conventional cell's three axes.", "known_errors": "Against measurements, the main method's activation energies with equilibrium vacancies, taken at a pure element's chemical potential or midway between the two and not at these records' narrower limits, were 51% off on average (2.25 eV, and at worst 101% too high, for Mo in MoSi₂) for 10 cases in TiC, ZrC, NbC, NiAl, MoSi₂, TiSi₂, CoSi₂ and TiN, and 9 were too high. That misses our mark for the values. The other functionals erred alike. The cell's size and the search's limits explain a part. The rest, which wasn't tested, is probably that real samples are off stoichiometry, and diffuse by clusters of defects or along boundaries. So diffusion in a real film may be many decades faster. The barrier wasn't checked apart from the other terms. In tests, a final mesh 1.6 times as dense moved 9 barriers by 0.01 eV on average (0.4% of their size, and 0.03 eV at most), and 21 vacancies' formation energies by 0.03 eV on average (1.4% of their size, and 0.13 eV at most). Cells of twice the size moved 14 barriers by 0.09 eV on average (3.0% of their size, and 0.39 eV at most), and 12 vacancies' formation energies by 0.07 eV on average (2.3% of their size, and 0.29 eV at most). VASP in our DFT code's place moved 7 barriers by 0.01 eV on average (0.3% of their size, and 0.02 eV at most), and 4 vacancies' formation energies by 0.01 eV on average (0.3% of their size, and 0.02 eV at most). The search can miss a lower path or form. Of 53 routes that a test searched again, twice as hard and with other potentials, 4 ended with a saddle or a resting form over 0.1 eV lower, and 2 with one that much higher, by up to 23% of the barrier. Binding energies are less sure in proportion. The denser mesh moved 7 of them by 0.03 eV on average (9% of their size, and 0.06 eV at most), and the larger cells moved 10 by 0.04 eV (10%, and 0.14 eV at most).", "host": {"name": "PtAl₂", "structure": "fluorite", "space_group": "Fm-3m (225)", "r²SCAN lattice constants, Å": [5.906, 5.906, 5.906], "r²SCAN bulk modulus, GPa": 141, "supercell": "96 sites, at least 11.81 Å from their images", "formation energy, eV per atom": {"r²SCAN": -0.97, "PBEsol": -0.87, "RPBE": -0.88, "optB86b-vdW": -0.88}, "r²SCAN mean Bader charges, e": {"Pt": -4.03, "Al": 2.02}, "r²SCAN chemical potentials, in eV from the pure elements'": {"Pt-rich": {"Pt": 0.0, "Al": -1.45}, "Al-rich": {"Pt": -2.9, "Al": 0.0}}}, "values": {"migration barrier, eV": {"r²SCAN": 0.99, "PBEsol": 0.91, "RPBE": 0.87, "optB86b-vdW": 0.89}, "vacancy's formation energy, eV": {"against pure Al": {"r²SCAN": 2.47, "PBEsol": 2.51, "RPBE": 2.12, "optB86b-vdW": 2.34}, "Pt-rich": {"r²SCAN": 1.02, "PBEsol": 1.21, "RPBE": 0.8, "optB86b-vdW": 1.01}, "Al-rich": {"r²SCAN": 2.47, "PBEsol": 2.51, "RPBE": 2.12, "optB86b-vdW": 2.34}}, "activation energy with equilibrium vacancies, eV": {"Pt-rich": {"r²SCAN": 1.94, "PBEsol": 2.05, "RPBE": 1.59, "optB86b-vdW": 1.83}, "Al-rich": {"r²SCAN": 3.39, "PBEsol": 3.35, "RPBE": 2.91, "optB86b-vdW": 3.16}}, "binding energy of the lowest pair, eV": {"r²SCAN": 0.07, "PBEsol": 0.07, "RPBE": 0.08, "optB86b-vdW": 0.07}, "activation energy at a fixed concentration of vacancies, eV": {"r²SCAN": 0.92, "PBEsol": 0.84, "RPBE": 0.79, "optB86b-vdW": 0.82}, "r²SCAN binding energy of a pair 5.11 Å apart, partly with the quicker settings, eV": 0.06, "the path's highest hop that moves the guest": {"in which": "the guest moves 2.58 Å", "its top over the lowest pair, eV": {"r²SCAN": 0.46, "PBEsol": 0.4, "RPBE": 0.41, "optB86b-vdW": 0.42}}, "directions": "That barrier is for travel in all three dimensions.", "agreement": "r²SCAN, PBEsol, RPBE and optB86b-vdW put the migration barrier from 0.87 to 0.99 eV, a spread of 12% of r²SCAN's value."}, "rates": {"about": "Each is log₁₀ of a rate in s⁻¹, as ν exp(−E/kT) with that functional's energy. ν is 4.5 THz, the frequency in a sine-shaped well of the limiting hop's r²SCAN height, length and mass. That leaves out the entropy and the number of equivalent hops, which can add two or more decades, and an error of 0.1 eV is 0.75 decades at 400 °C.", "one pair's passages over the highest saddle": {"100 °C": {"r²SCAN": -0.7, "PBEsol": 0.4, "RPBE": 0.9, "optB86b-vdW": 0.6}, "400 °C": {"r²SCAN": 5.2, "PBEsol": 5.8, "RPBE": 6.1, "optB86b-vdW": 6.0}, "800 °C": {"r²SCAN": 8.0, "PBEsol": 8.4, "RPBE": 8.6, "optB86b-vdW": 8.5}}}, "the lowest form, in r²SCAN": {"form": "The guest is on a site of Al, 0.19 Å from its centre. Empty site: Al (2.8 Å from the guest).", "guest's nearest atoms' distances, Å": {"Pt": [2.62, 2.62, 2.69, 2.69], "Al": [2.98, 2.98, 2.98, 2.98, 3.13]}, "guest's Bader charge, e": 1.58, "guest's Bader volume, Å³": 6.3, "guest's moment, μB": 0.0, "relaxation volume, Å³": -0.6, "atoms around the guest (x y z from it, Å)": "Pt 1.60 -1.31 -1.60; Pt -1.60 -1.31 1.60; Pt -1.50 1.66 -1.50; Pt 1.50 1.66 1.50; Al -2.97 0.18 0.00; Al -0.01 0.18 -2.97; Al 2.97 0.18 0.01; Al 0.01 0.18 2.97; Al 0.00 3.13 0.00"}, "the highest saddle, in r²SCAN": {"on a hop in which": "an atom of Al moves 2.93 Å", "that atom's nearest atoms' distances, Å": {"Pt": [2.4, 2.4, 3.06, 3.08], "Al": [2.93, 2.95, 2.97, 2.98]}, "guest's nearest atoms' distances, Å": {"Pt": [2.62, 2.63, 2.7, 2.71], "Al": [2.97, 2.98, 2.99, 3.01, 3.12]}, "guest's Bader charge, e": 1.58, "guest's Bader volume, Å³": 6.3, "guest's moment, μB": 0.0, "relaxation volume, Å³": 0.6, "atoms around the guest (x y z from it, Å)": "Pt -1.60 -1.17 1.71; Pt 1.61 -1.29 -1.62; Pt -1.49 1.67 -1.51; Pt 1.52 1.68 1.48; Al -2.97 0.17 0.01; Al 2.98 0.19 -0.01; Al 0.01 0.18 -2.98; Al 0.04 0.24 3.00; Al 0.02 3.12 -0.03"}, "path": {"about": "Energies here are r²SCAN's with the quicker settings, over form A, which is the lowest with the final ones. These hops can be repeated without end, and each round advances the guest by 2.09 Å along [1 -1 0] on average.", "forms": {"A": {"energy, eV": 0.0, "form": "The guest is on a site of Al, 0.19 Å from its centre. Empty site: Al (2.8 Å from the guest)."}, "B": {"energy, eV": 0.08, "form": "The guest is on a site of Al, 0.03 Å from its centre. Empty site: Al (4.2 Å from the guest)."}}, "hops": [{"from": "A", "to": "B", "in which": "an atom of Al moves 2.93 Å", "top, eV": 0.99}, {"from": "B", "to": "A", "in which": "an atom of Al moves 2.93 Å", "top, eV": 0.99}, {"from": "A", "to": "A", "in which": "the guest moves 2.58 Å", "top, eV": 0.47}]}, "run_times": ["r²SCAN relaxation of the perfect supercell, in our DFT code (96 atoms): 54 s on 16 vCPUs (Intel Xeon).", "r²SCAN single points at the full cutoff, on the fine mesh with a search for lower electronic states, and on the coarse mesh, in our DFT code, 7 runs (95 to 96 atoms): 27 to 35 s each on one H100.", "single points in PBEsol, RPBE, optB86b-vdW, in our DFT code, 4 runs (95 to 96 atoms): 12 to 21 s each on one H100.", "relaxations of a reference crystal or molecule in each functional, in our DFT code, 8 runs (1 to 3 atoms): 6 to 16 s each on 8 vCPUs (AMD EPYC, AMD EPYC 9755).", "a search for forms and paths with the learned potential PET-OMat-S 1.0, which only proposes structures (95 atoms): 403 s on 8 vCPUs (AMD EPYC).", "a stretch of the search for the lowest path, which is many r²SCAN relaxations and elastic bands, in our DFT code (95 atoms): 37 s on one H100.", "a search for single sites' forms with the learned potential PET-OMat-S 1.0, which only proposes structures, 2 runs (95 to 96 atoms): 64 to 190 s each on 4 vCPUs (AMD EPYC, Intel Xeon).", "r²SCAN relaxations of one site, in our DFT code, 2 runs (95 to 96 atoms): 23 to 40 s each on 8 vCPUs (AMD EPYC, AMD EPYC 9755)."]}